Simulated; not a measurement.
{"material": "Au(001) on Pd-ended PdCoO₂(0001) (delafossite structure)", "family": "metal films on metallic oxides", "design": {"metal": "Au(001)", "substrate": "PdCoO2(0001):Pd"}, "interface": "Au(001) on Pd-ended PdCoO₂(0001) (delafossite structure)", "metal_structure": "fcc", "model": "A clean film on a clean face, at 0 K. It is strained to a common cell with at least six of its atoms to a layer, and never to a smaller one or a multiple of that, even where the two lattices match, so it usually meets the face at many different sites. The work of adhesion is the work to part them, or twice the metal's surface energy if that is less. The contact angle follows from it by the Young–Dupré equation.", "method": "r²SCAN+rVV10 with PAW at 450 eV, in the DFT code. The learned potential PET-MAD searched for the face's reconstruction and the film's placing, and DFT relaxed the lowest that it found, with the ceramic's lower half held and the film's outer layers rigid. There is no dipole correction. Each material's crystal and surface energy, and an insulator's band edges, were calculated once beforehand, and aren't among this design's timed runs.", "check_against_measurements": {"summary": "No measurement of wetting was found for these crystals, so the values are unchecked. On insulating oxides and halides, the same method's changes were 0.73 J/m² off, against 0.84 for predicting none.", "properties": {}}, "warnings": ["This face's ending names its highest atoms, or an ionic crystal's highest cation, which needn't make up its whole outer plane."], "caution": "Some of these results are doubtful; see the notes after them.", "work_of_adhesion_J_per_m2": 2.79, "work_to_part_J_per_m2": 3.48, "work_to_part_before_sides_relax_J_per_m2": 3.53, "work_to_part_by_PET_MAD_J_per_m2": 2.79, "contact_angle_degrees": 0, "metal_surface_energy_J_per_m2": 1.39, "ceramic_surface_energy_mean_of_both_faces_J_per_m2": 2.5, "first_layer_above_highest_ceramic_atom_angstrom": 2.23, "first_layer_to_nearest_ceramic_atom": {"Au–Pd": {"least_angstrom": 2.56, "mean_angstrom": 2.63}, "Au–O": {"least_angstrom": 4.55, "mean_angstrom": 4.57}, "Au–Co": {"least_angstrom": 5.32, "mean_angstrom": 5.46}}, "in_the_top_angstrom_of_a_cell_of_the_bare_face": "1 Pd", "area_angstrom2": 82.3, "film_principal_strains": [0.0428, -0.0614], "angle_as_laid_between_film_shortest_in_plane_bond_and_face_shortest_repeat_degrees": 15.3, "k_mesh": [3, 3, 1], "crystals": ["PdCoO₂ is indexed in R-3m, with a = 2.814 Å, c = 17.721 Å, as DFT relaxed it. It started from the Materials Project's entry mp-18919, which PET-MAD relaxed first."], "structure_relaxed_by_PET_MAD": {"cell_angstrom": [[-4.221, 7.31, 0.0], [-7.034, -7.31, 0.0], [0.0, 0.0, 29.572]], "elements": ["Pd", "Pd", "Pd", "Pd", "Pd", "Pd", "Pd", "Pd", "Pd", "Pd", "Pd", "Pd", "O", "O", "O", "O", "O", "O", "O", "O", "O", "O", "O", "O", "Co", "Co", "Co", "Co", "Co", "Co", "Co", "Co", "Co", "Co", "Co", "Co", "O", "O", "O", "O", "O", "O", "O", "O", "O", "O", "O", "O", "Pd", "Pd", "Pd", "Pd", "Pd", "Pd", "Pd", "Pd", "Pd", "Pd", "Pd", "Pd", "O", "O", "O", "O", "O", "O", "O", "O", "O", "O", "O", "O", "Co", "Co", "Co", "Co", "Co", "Co", "Co", "Co", "Co", "Co", "Co", "Co", "O", "O", "O", "O", "O", "O", "O", "O", "O", "O", "O", "O", "Au", "Au", "Au", "Au", "Au", "Au", "Au", "Au", "Au", "Au", "Au", "Au", "Au", "Au", "Au", "Au", "Au", "Au", "Au", "Au", "Au", "Au", "Au", "Au", "Au", "Au", "Au", "Au", "Au", "Au", "Au", "Au", "Au", "Au", "Au", "Au", "Au", "Au", "Au", "Au"], "positions_angstrom": [[-7.062, -0.855, 15.343], [-5.641, 1.583, 15.383], [-4.236, 4.052, 15.49], [-5.645, -3.248, 15.324], [-4.257, -0.826, 15.308], [-2.791, 1.59, 15.338], [-8.465, -3.265, 15.37], [-8.432, 1.653, 15.356], [-7.044, 4.076, 15.381], [-1.421, -0.777, 15.332], [-6.995, -5.676, 15.314], [-9.851, -0.786, 15.367], [-7.049, -0.821, 13.263], [-5.627, 1.618, 13.284], [-4.228, 4.061, 13.306], [-5.632, -3.246, 13.253], [-4.232, -0.814, 13.247], [-2.809, 1.615, 13.265], [-8.45, -3.26, 13.273], [-8.435, 1.635, 13.268], [-7.037, 4.076, 13.279], [-1.414, -0.796, 13.262], [-7.024, -5.677, 13.25], [-9.858, -0.805, 13.277], [-8.449, 0.002, 12.322], [-7.032, 2.442, 12.328], [-5.628, 4.875, 12.332], [-7.046, -2.439, 12.313], [-5.638, 0.001, 12.315], [-4.226, 2.44, 12.336], [-9.861, -2.439, 12.336], [-5.624, -4.87, 12.307], [-4.223, -2.435, 12.309], [-2.82, 0.002, 12.306], [-8.445, -4.873, 12.314], [-11.257, 0.003, 12.313], [-8.456, -1.624, 11.36], [-7.042, 0.819, 11.359], [-5.625, 3.253, 11.367], [-7.038, -4.061, 11.351], [-5.637, -1.624, 11.351], [-4.23, 0.819, 11.356], [-2.823, 3.251, 11.364], [-9.847, 0.814, 11.353], [-4.212, -4.06, 11.354], [-2.812, -1.626, 11.353], [-1.409, 0.814, 11.35], [-4.224, 5.684, 11.362], [-8.441, -1.624, 9.357], [-7.034, 0.812, 9.357], [-5.627, 3.249, 9.357], [-7.034, -4.061, 9.357], [-5.627, -1.624, 9.357], [-4.22, 0.812, 9.357], [-2.814, 3.249, 9.357], [-9.848, 0.812, 9.357], [-4.221, -4.061, 9.357], [-2.814, -1.624, 9.357], [-1.407, 0.812, 9.357], [-4.22, 5.686, 9.357], [-8.435, -1.63, 7.378], [-7.028, 0.807, 7.378], [-5.622, 3.243, 7.378], [-7.028, -4.067, 7.378], [-5.622, -1.63, 7.378], [-4.215, 0.807, 7.378], [-2.808, 3.243, 7.378], [-9.842, 0.807, 7.378], [-4.215, -4.067, 7.378], [-2.808, -1.63, 7.378], [-1.401, 0.807, 7.378], [-4.215, 5.68, 7.378], [-7.027, -0.819, 6.389], [-5.62, 1.618, 6.389], [-4.214, 4.055, 6.389], [-5.62, -3.255, 6.389], [-4.214, -0.819, 6.389], [-2.807, 1.618, 6.389], [-8.434, -3.255, 6.389], [-8.434, 1.618, 6.389], [-7.027, 4.055, 6.389], [-1.4, -0.819, 6.389], [-7.027, -5.692, 6.389], [-9.841, -0.819, 6.389], [-8.434, -0.006, 5.5], [-7.027, 2.43, 5.5], [-5.62, 4.867, 5.5], [-7.027, -2.443, 5.5], [-5.62, -0.006, 5.5], [-4.213, 2.43, 5.5], [-9.841, -2.443, 5.5], [-5.62, -4.88, 5.5], [-4.213, -2.443, 5.5], [-2.807, -0.006, 5.5], [-8.434, -4.88, 5.5], [-11.248, -0.006, 5.5], [-11.975, 1.389, 17.771], [-8.599, 3.654, 17.661], [-11.237, 4.486, 17.646], [-13.931, 5.088, 17.673], [-5.335, 5.782, 17.799], [-7.94, 6.685, 17.823], [-10.644, 7.449, 17.696], [-9.251, 0.691, 17.679], [-7.536, 9.597, 17.79], [-5.941, 3.004, 17.693], [-10.767, -0.334, 19.896], [-7.578, 1.845, 19.845], [-10.23, 2.593, 19.819], [-12.87, 3.361, 19.872], [-4.307, 4.053, 19.924], [-7.007, 4.741, 19.901], [-9.664, 5.499, 19.848], [-12.318, 6.255, 19.826], [-6.421, 7.715, 19.967], [-9.12, 8.442, 19.918], [-11.844, 1.496, 22.022], [-8.608, 3.69, 22.022], [-11.281, 4.42, 22.022], [-13.954, 5.152, 22.022], [-5.372, 5.882, 22.022], [-8.045, 6.614, 22.022], [-10.718, 7.345, 22.022], [-9.17, 0.765, 22.022], [-7.482, 9.538, 22.022], [-5.935, 2.958, 22.022], [-10.788, -0.331, 24.072], [-7.552, 1.862, 24.072], [-10.226, 2.593, 24.072], [-12.899, 3.324, 24.072], [-4.317, 4.055, 24.072], [-6.99, 4.786, 24.072], [-9.663, 5.517, 24.072], [-12.336, 6.248, 24.072], [-6.427, 7.71, 24.072], [-9.1, 8.441, 24.072]]}, "structure_relaxed_by_DFT": {"cell_angstrom": [[-4.221, 7.31, 0.0], [-7.034, -7.31, 0.0], [0.0, 0.0, 29.572]], "elements": ["Pd", "Pd", "Pd", "Pd", "Pd", "Pd", "Pd", "Pd", "Pd", "Pd", "Pd", "Pd", "O", "O", "O", "O", "O", "O", "O", "O", "O", "O", "O", "O", "Co", "Co", "Co", "Co", "Co", "Co", "Co", "Co", "Co", "Co", "Co", "Co", "O", "O", "O", "O", "O", "O", "O", "O", "O", "O", "O", "O", "Pd", "Pd", "Pd", "Pd", "Pd", "Pd", "Pd", "Pd", "Pd", "Pd", "Pd", "Pd", "O", "O", "O", "O", "O", "O", "O", "O", "O", "O", "O", "O", "Co", "Co", "Co", "Co", "Co", "Co", "Co", "Co", "Co", "Co", "Co", "Co", "O", "O", "O", "O", "O", "O", "O", "O", "O", "O", "O", "O", "Au", "Au", "Au", "Au", "Au", "Au", "Au", "Au", "Au", "Au", "Au", "Au", "Au", "Au", "Au", "Au", "Au", "Au", "Au", "Au", "Au", "Au", "Au", "Au", "Au", "Au", "Au", "Au", "Au", "Au", "Au", "Au", "Au", "Au", "Au", "Au", "Au", "Au", "Au", "Au"], "positions_angstrom": [[-7.056, -0.858, 15.335], [-5.627, 1.583, 15.38], [-4.237, 4.054, 15.455], [-5.647, -3.239, 15.319], [-4.248, -0.815, 15.289], [-2.762, 1.595, 15.323], [-8.466, -3.256, 15.369], [-8.41, 1.664, 15.356], [-7.043, 4.084, 15.381], [-1.421, -0.77, 15.311], [-6.973, -5.674, 15.3], [-9.845, -0.781, 15.36], [-7.042, -0.817, 13.266], [-5.62, 1.622, 13.289], [-4.222, 4.063, 13.315], [-5.624, -3.245, 13.252], [-4.225, -0.812, 13.241], [-2.803, 1.617, 13.261], [-8.444, -3.259, 13.279], [-8.429, 1.638, 13.274], [-7.03, 4.078, 13.284], [-1.406, -0.794, 13.256], [-7.017, -5.674, 13.245], [-9.852, -0.802, 13.28], [-8.441, 0.004, 12.32], [-7.025, 2.444, 12.326], [-5.622, 4.876, 12.327], [-7.038, -2.436, 12.309], [-5.63, 0.004, 12.31], [-4.219, 2.443, 12.331], [-9.852, -2.437, 12.332], [-5.617, -4.867, 12.303], [-4.216, -2.433, 12.304], [-2.811, 0.005, 12.299], [-8.438, -4.869, 12.308], [-11.249, 0.005, 12.307], [-8.451, -1.622, 11.355], [-7.036, 0.821, 11.354], [-5.62, 3.255, 11.362], [-7.032, -4.057, 11.344], [-5.632, -1.621, 11.344], [-4.226, 0.823, 11.349], [-2.819, 3.255, 11.357], [-9.84, 0.815, 11.348], [-4.206, -4.059, 11.349], [-2.805, -1.625, 11.346], [-1.402, 0.817, 11.342], [-4.218, 5.684, 11.356], [-8.441, -1.624, 9.357], [-7.034, 0.812, 9.357], [-5.627, 3.249, 9.357], [-7.034, -4.061, 9.357], [-5.627, -1.624, 9.357], [-4.22, 0.812, 9.357], [-2.814, 3.249, 9.357], [-9.848, 0.812, 9.357], [-4.221, -4.061, 9.357], [-2.814, -1.624, 9.357], [-1.407, 0.812, 9.357], [-4.22, 5.686, 9.357], [-8.435, -1.63, 7.378], [-7.028, 0.807, 7.378], [-5.622, 3.243, 7.378], [-7.028, -4.067, 7.378], [-5.622, -1.63, 7.378], [-4.215, 0.807, 7.378], [-2.808, 3.243, 7.378], [-9.842, 0.807, 7.378], [-4.215, -4.067, 7.378], [-2.808, -1.63, 7.378], [-1.401, 0.807, 7.378], [-4.215, 5.68, 7.378], [-7.027, -0.819, 6.389], [-5.62, 1.618, 6.389], [-4.214, 4.055, 6.389], [-5.62, -3.255, 6.389], [-4.214, -0.819, 6.389], [-2.807, 1.618, 6.389], [-8.434, -3.255, 6.389], [-8.434, 1.618, 6.389], [-7.027, 4.055, 6.389], [-1.4, -0.819, 6.389], [-7.027, -5.692, 6.389], [-9.841, -0.819, 6.389], [-8.434, -0.006, 5.5], [-7.027, 2.43, 5.5], [-5.62, 4.867, 5.5], [-7.027, -2.443, 5.5], [-5.62, -0.006, 5.5], [-4.213, 2.43, 5.5], [-9.841, -2.443, 5.5], [-5.62, -4.88, 5.5], [-4.213, -2.443, 5.5], [-2.807, -0.006, 5.5], [-8.434, -4.88, 5.5], [-11.248, -0.006, 5.5], [-12.001, 1.371, 17.724], [-8.603, 3.658, 17.633], [-11.252, 4.489, 17.623], [-13.953, 5.089, 17.642], [-5.362, 5.777, 17.754], [-7.97, 6.687, 17.79], [-10.671, 7.467, 17.67], [-9.272, 0.689, 17.649], [-7.549, 9.602, 17.748], [-5.944, 3.008, 17.662], [-10.78, -0.345, 19.799], [-7.593, 1.847, 19.746], [-10.245, 2.585, 19.712], [-12.874, 3.362, 19.768], [-4.313, 4.055, 19.822], [-7.017, 4.738, 19.803], [-9.673, 5.5, 19.757], [-12.324, 6.258, 19.728], [-6.435, 7.714, 19.868], [-9.132, 8.458, 19.822], [-11.844, 1.492, 21.872], [-8.608, 3.686, 21.872], [-11.281, 4.417, 21.872], [-13.954, 5.148, 21.872], [-5.372, 5.879, 21.872], [-8.046, 6.61, 21.872], [-10.719, 7.341, 21.872], [-9.171, 0.762, 21.872], [-7.483, 9.534, 21.872], [-5.935, 2.954, 21.872], [-10.789, -0.335, 23.922], [-7.553, 1.858, 23.922], [-10.226, 2.589, 23.922], [-12.899, 3.32, 23.922], [-4.317, 4.051, 23.922], [-6.99, 4.782, 23.922], [-9.663, 5.513, 23.922], [-12.336, 6.244, 23.922], [-6.428, 7.706, 23.922], [-9.101, 8.437, 23.922]]}, "work_of_adhesion_is_capped": "The calculated work to part is larger than the metal's own work of cohesion, so the work of adhesion is the latter. The work to part is the interface's, and a margin of under about 0.1 J/m² doesn't settle which would break first.", "notes_on_the_results": {"known_limit": "There is no Hubbard U, and no spin unless the metal is a magnet, so the oxide's metal ions at the cut face may be poorly described. "}, "run_times": ["search of a film's placings with PET-MAD (136 atoms): 45 s on 16 vCPUs (AMD EPYC).", "r²SCAN+rVV10 relaxation of a slab, 5 runs (40 to 136 atoms): 41 to 384 s each on 16 vCPUs (AMD EPYC, Intel Xeon)."]}